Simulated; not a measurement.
{"formula": "K3IF8", "space_group": "I4/mmm", "property": "spin–orbit splittings at the band edges", "method": {"name": "r²SCAN with spin–orbit coupling", "program": "dft", "known_error": "In our tests on 11 semiconductors with no atom heavier than tellurium, r²SCAN's split-off energies were typically 5% under the measured ones (in Carrier and Wei, arXiv:cond-mat/0403409), while its gaps are usually too narrow, and its spin splittings have had only one test against measurement (Sakano et al., arXiv:1205.3005)."}, "notes": ["The bands, and so the gap, were made self-consistent with spin–orbit coupling, with no atom moved.", "The crystal has an inversion, which with time reversal keeps every level twofold, so no band's spins are split.", "Coordinates of k are in the reciprocal axes of the conventional cell.", "The remaining notes are on the crystal's structure and ground state.", "The gap of a halide in r²SCAN is typically 25 to 35% too narrow, by our tests.", "With spin–orbit coupling a gap in r²SCAN is usually too narrow, so it needn't be nearer the real one than the gap without."], "values": {"r²SCAN_gap_without_the_coupling_eV": 4.61, "r²SCAN_gap_with_the_coupling_eV": 4.07, "valence_top_at": "zone-boundary point k = (0.5, 0.5, 0.5)", "conduction_bottom_at": "zone-boundary point k = (0, 0, 1)", "valence_spin_splitting_meV": 0, "valence_spin_splitting_coefficient_α_eV_Å": 0, "conduction_split_off_energy_eV": 0.99, "conduction_spin_splitting_meV": 0, "conduction_spin_splitting_coefficient_α_eV_Å": 0}, "structure": {"cell": {"a": 5.874, "c": 11.545}, "sites": [["K", "2a", 0, 0, 0], ["K", "4d", 0, 0.5, 0.25], ["I", "2b", 0, 0, 0.5], ["F", "16m", 0.2091, 0.2091, 0.3935]], "relaxed_in": "r²SCAN", "starting_structure": "a calculated one from the Open Quantum Materials Database"}, "ground_state": {"method": "r²SCAN", "program": "dft", "energy_above_hull_meV_per_atom": 20, "magnetic_order": "none"}, "notes_on_the_results": {"notes": ["Without the coupling, the conduction edge at the zone-boundary point k = (0, 0, 1) has three levels within 228 meV. With it, the second pair of levels there lies 927 meV higher than the first, and the third 1.09 eV higher. That fits one threefold level which the crystal field has split, with a split-off energy of 992 meV, though the levels' orbitals weren't examined.", "Without the coupling, the valence edge isn't a threefold level that lies clear of the other bands, so it gets no split-off energy.", "The remaining notes are on the crystal's structure and ground state.", "Another structure of this formula, one built by analogy with a form of K₃ReF₈, in space group P6_3mc, lies 18 meV per atom below the crystal."]}, "run_times": {"this_property": ["r²SCAN+SOC single point with band energies (12 atoms, 75 k-points, with a search for the band edges over many further k-points): 19 s on 16 vCPUs (Intel Xeon)."]}}